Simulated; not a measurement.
{"material": "amorphous Fe₆₀Co₂₈B₆Zr₆", "nominal_atomic_percent": {"B": 6.0, "Co": 28.0, "Fe": 60.0, "Zr": 6.0}, "how_its_cells_were_made": "The learned potential PET-OMat-S 1.0 cooled 4 melts of about 100 atoms (starting temperature 2800 to 3000 K) at 76 to 81 K/ps, with its pressure corrected to DFT's, to 45% of their starting temperature, and then to 300 K in a few ps. VASP, in r²SCAN at one k-point, with collinear spin from a ferromagnetic start, then relaxed each glass's atoms and volume at 0 K. So fast a quench leaves more disorder than a real glass has, and the composition may really crystallise or unmix.", "cell": "Number 4 of 4. One cell's values scatter about the glass's.", "atoms_in_the_cell": {"B": 6, "Co": 28, "Fe": 60, "Zr": 6}, "structure": {"method": "A learned potential's quench, relaxed in r²SCAN by VASP.", "cubic_cell_side_angstrom": 10.61, "positions_angstrom": {"B": [[9.05, 2.16, 3.47], [7.87, 7.52, 3.63], [8.14, 0.44, 9.05], [6.46, 6.88, 0.46], [2.49, 9.82, 3.52], [9.17, 9.83, 2.07]], "Co": [[2.45, 6.45, 5.49], [3.84, 8.21, 3.99], [7.21, 0.28, 7.16], [2.56, 5.23, 8.07], [5.21, 4.65, 2.73], [2.77, 2.8, 7.53], [5.38, 5.2, 0.43], [1.43, 8.08, 3.96], [10.03, 0.41, 9.78], [2.46, 8.67, 1.79], [10.37, 7.48, 8.9], [9.39, 5.73, 0.31], [6.28, 7.95, 4.98], [3.08, 1.35, 9.89], [6.66, 8.21, 7.4], [2.63, 8.96, 5.93], [6.12, 8.81, 0.72], [3.47, 2.53, 5.35], [8.14, 1.73, 0.04], [1.59, 4.15, 5.75], [2.7, 6.34, 2.8], [10.2, 3.21, 10.15], [10.38, 3.56, 3.77], [0.02, 8.2, 6.25], [0.51, 3.76, 7.86], [3.02, 5.47, 0.23], [8.39, 7.74, 1.55], [7.4, 9.4, 3.01]], "Fe": [[2.03, 7.41, 7.74], [8.88, 9.29, 8.3], [8.53, 6.92, 7.45], [10.26, 8.8, 0.35], [8.1, 1.76, 5.46], [7.4, 5.36, 1.58], [6.31, 9.74, 9.1], [0.8, 10.16, 5.06], [6.37, 0.28, 4.55], [4.11, 4.69, 6.44], [3.98, 9.53, 0.02], [6.87, 5.8, 9.08], [1.29, 1.77, 0.72], [9.82, 0.28, 6.81], [7.99, 7.72, 9.83], [0.85, 9.55, 8.16], [9.85, 1.26, 1.69], [9.2, 4.93, 8.59], [3.3, 9.36, 8.32], [2.09, 3.51, 9.79], [7.44, 3.42, 3.44], [0.3, 5.95, 6.94], [1.0, 1.5, 8.58], [8.99, 6.86, 5.19], [3.11, 4.28, 3.87], [8.23, 9.25, 5.62], [4.95, 9.74, 2.66], [5.86, 3.77, 5.09], [9.39, 0.22, 4.0], [0.79, 5.58, 9.65], [0.6, 5.84, 4.23], [3.6, 3.18, 1.31], [7.5, 1.12, 2.5], [9.25, 5.75, 2.94], [6.99, 3.68, 7.43], [6.66, 1.84, 8.8], [4.35, 7.4, 6.53], [4.6, 0.74, 8.35], [4.69, 6.09, 4.49], [6.09, 7.26, 2.6], [0.54, 7.01, 1.75], [4.9, 2.09, 3.29], [3.08, 0.52, 1.81], [6.34, 3.14, 1.28], [9.07, 2.29, 8.12], [7.64, 3.86, 10.02], [1.61, 10.19, 10.43], [4.21, 7.28, 1.26], [8.05, 10.03, 0.36], [5.1, 9.78, 6.45], [3.83, 0.25, 4.67], [9.8, 8.39, 3.52], [0.44, 2.11, 6.08], [5.37, 1.83, 6.42], [2.09, 7.75, 10.22], [0.68, 10.06, 2.35], [8.95, 3.46, 1.64], [2.5, 0.6, 6.77], [7.07, 5.66, 4.16], [6.41, 5.88, 6.53]], "Zr": [[5.46, 0.95, 0.55], [1.01, 4.36, 1.66], [9.04, 4.29, 5.79], [4.69, 7.18, 9.16], [4.76, 3.68, 9.1], [1.66, 1.76, 3.61]]}}, "density": {"method": "The volume that VASP's r²SCAN gave after the learned potential's quench.", "known_error": "Against 31 measured amorphous metals it was 3% high on average, and its root-mean-square error in a change was 9%.", "g_per_cm3": 7.8}}